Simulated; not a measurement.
{"step": "SiCl2* → SiCl* + Cl*", "face": "NbSi₂(10-12)", "about": "Part of a network of reactions for the thermal atomic layer deposition of NbSi2 on itself. The slab was cut from the crystal at rev-vdW-DF2's lattice (a = 4.810, c = 6.607 Å), and is 7.6 Å thick, with its lowest 52% of atoms held and Si outermost. In rev-vdW-DF2 it had the lowest surface energy, by only 1 to 3%, of 24 endings of 6 low-index faces that aren't polar, each in its smallest cell, at chemical potentials midway between those of the film's equilibria with its two neighbouring solids. In rev-vdW-DF2's tests of this slab with Cl, CO and an adatom, a finer k-mesh than the energies' moved an energy of adsorption by up to 0.006 eV (0.5%), a wider cell (where the site was the same) by 0.01 eV (1.0%), and more held layers by 0.03 eV (2.5%), where the percentages are of those energies' mean size.", "method": "Plane-wave PAW DFT in our DFT code. rev-vdW-DF2 made the structures and vibrations, from starts that learned potentials proposed, and r²SCAN+rVV10, optB88-vdW and RPBE are single points on those structures. optB88-vdW is close kin to rev-vdW-DF2, so their agreement shows little, and RPBE has no dispersion, so it binds large fragments too weakly. A star marks what is adsorbed. Each fragment is alone in its cell on a clean face, where a film that grows is crowded and rough. Energies are electronic, with no zero-point energy unless they say so. The slab is Nb27Si60, with its lowest 45 atoms held, in a cell of 1.53 nm² by 25 Å, with a dipole correction. Its k-mesh is 2×2 shifted for structures and 3×3 shifted for energies, which are extrapolated from a Gaussian smearing of 0.2 eV. Each energy had a search for lower electronic states. rev-vdW-DF2's also tested for a magnet, and the other methods have spin only where it found one. Wavenumbers are with the slab held still, so by the reduced mass the stretch of a bond to one of its atoms is too low, by up to about half where that atom is much the lighter. Reactants and products are each at their lowest found, and apart, from runs that aren't among those timed here. Free molecules and solids were relaxed in rev-vdW-DF2 too, in cells and meshes of their own, and each method has one cutoff for them and the slab. Atoms count as bonded within 1.22 times the sum of their covalent radii plus 0.1 Å, and hollows of different stacking aren't told apart.", "search": "The learned potential PET-MAD began 18 scans and 40 guesses with the bonds half made, and refined the lowest, which it also tried at 24 other places. Another learned potential climbed from 32 copies of the lowest tops. DFT tried 4 of the lowest paths, and a lower one may exist. Moves between sites and conformers are taken to be faster than the step. One calculator jumped between all these structures, which is the likely cause of any warning on its trajectory's energy.", "known_errors": ["Against 15 barriers of small molecules on Ru, Rh, Ir and NiAl, derived from measurements (three are those of functionals that match molecular beams, one of them RPBE), the mean absolute error was 0.41 eV (46% of the mean size) in rev-vdW-DF2, 0.50 (55%) in r²SCAN+rVV10, 0.35 (39%) in optB88-vdW and 0.16 (18%) in RPBE. On average rev-vdW-DF2 put the 7 from the gas 0.56 eV (77%) too low, the 5 splittings on the surface 0.29 eV (31%) too low and the 3 recombinations 0.28 eV (22%) too high. In rev-vdW-DF2, 29 differences between them of over 0.2 eV (0.87 on average) were 58% off, and 86% had the right sign. So rev-vdW-DF2 missed our pass mark (0.2 eV and 25%, with differences under 50% off and 85% right in sign). RPBE met it. Trends between faces are barely tested. No measured case had a halogen, a precursor or a large ligand, or was on Mo or a silicide.", "A random 162 steps were searched again on PET-MAD alone, about three times as hard and from another seed. In rev-vdW-DF2 its top was over 0.1 eV lower (about 14% of a typical barrier) in 24, and that much higher in 11. Only 10 of the lower ones were converged saddles that lead to the products, and those were at most 0.5 eV lower.", "As a test of the program alone, VASP made r²SCAN+rVV10 single points on the same structures for 1099 steps of smaller fragments without spin. Its barriers differed from our DFT code's by a mean 0.004 eV (0.6% of their mean size), and by at most 0.03."], "outcome": "The top is a saddle that was converged on DFT's forces, with a negative curvature along its mode. DFT relaxations from its two sides gave the structures before and after it. Those could stop at 0.05 eV/Å, so either may be a shelf and no true minimum.", "top_above_the_reactants_eV": {"rev-vdW-DF2": 0.21, "r²SCAN+rVV10": 0.3, "optB88-vdW": 0.31, "RPBE": 0.27, "range": "0.10 eV, 37% of their mean size (0.10 eV without RPBE)"}, "top_above_the_free_molecule_eV": {"rev-vdW-DF2": -1.84, "r²SCAN+rVV10": -2.04, "optB88-vdW": -1.71, "RPBE": -1.15, "range": "0.89 eV, 53% of their mean size (0.33 eV without RPBE)", "signs": "agree"}, "reaction_energy_eV": {"rev-vdW-DF2": -0.88, "r²SCAN+rVV10": -0.96, "optB88-vdW": -0.76, "RPBE": -0.69, "range": "0.27 eV, 33% of their mean size (0.20 eV without RPBE)", "signs": "agree"}, "rates": {"about": "By transition-state theory, at kT/h over the highest in free energy of the top and the two sides, with no tunnelling, diffusion or count of equivalent paths. Where two fragments meet, a constant is per site, and is to be multiplied by both coverages. The adsorbate's atoms vibrate harmonically on a rigid slab, with imaginary modes and those under 50 cm⁻¹ raised to that, which understates the entropy of what is loosely bound.", "°C": [200, 300, 400], "forward": {"rev-vdW-DF2_zero_point_change_to_the_top_eV": -0.02, "rev-vdW-DF2_prefactor_over_the_top_at_300_°C_per_s": "1.9e+12", "log10_rate_constant_per_s": {"rev-vdW-DF2": [10.2, 10.6, 10.9], "r²SCAN+rVV10": [9.2, 9.8, 10.2], "optB88-vdW": [9.1, 9.7, 10.1], "RPBE": [9.6, 10.1, 10.4], "range": [1.1, 0.9, 0.8], "range_without_RPBE": [1.1, 0.9, 0.8]}}, "backward": {"rev-vdW-DF2_zero_point_change_to_the_top_eV": -0.02, "rev-vdW-DF2_prefactor_over_the_top_at_300_°C_per_s": "8.3e+12", "log10_rate_constant_per_s": {"rev-vdW-DF2": [1.5, 3.5, 4.9], "r²SCAN+rVV10": [-0.4, 2.0, 3.6], "optB88-vdW": [1.7, 3.7, 5.1], "RPBE": [2.9, 4.7, 5.9], "range": [3.3, 2.7, 2.3], "range_without_RPBE": [2.1, 1.7, 1.5]}}, "from_the_gas": {"about": "Of an ideal gas that is trapped at every collision, and then either leaves or takes this step, on 15 sites a nm².", "collisions_per_site_and_s_at_10_Pa": [8100.0, 7400.0, 6800.0], "log10_chance_per_collision": {"rev-vdW-DF2": [0.0, 0.0, 0.0], "r²SCAN+rVV10": [0.0, 0.0, 0.0], "optB88-vdW": [0.0, 0.0, 0.0], "RPBE": [0.0, 0.0, 0.0], "range": [0.0, 0.0, 0.0], "range_without_RPBE": [0.0, 0.0, 0.0]}}}, "in_rev-vdW-DF2": {"apart": {"SiCl2*": "Si to 1 Nb and 1 Si", "Cl*": "Cl to 1 Nb and 1 Si", "SiCl*": "Si to 2 Nb and 2 Si"}, "along_the_path": {"before": {"eV_against_the_top_on_the_structures_mesh": -0.03, "parting_Si2–Cl3_Å": 2.14, "bonded": "Si to 2 Nb and 2 Si"}, "top": {"eV_against_the_top_on_the_structures_mesh": 0.0, "parting_Si2–Cl3_Å": 2.34, "bonded": "Si to 2 Nb and 2 Si; Cl to 1 Si"}, "after": {"eV_against_the_top_on_the_structures_mesh": -1.03, "parting_Si2–Cl3_Å": 4.32, "bonded": "Si to 2 Nb and 2 Si; Cl to 1 Nb and 1 Si"}}, "at_the_top": {"bonds_to_the_slab_Å": {"Si2–Nb(s)": [2.62, 2.67], "Si2–Si(s)": [2.71, 2.9], "Cl3–Si(s)": [2.41]}, "own_bonds_Å": {"Cl1–Si2": 2.11, "Si2–Cl3": 2.34}, "bader_charge_e": -0.6, "bader_charges_e": {"Cl1": -0.73, "Si2": 0.78, "Cl3": -0.66}, "work_function_eV": {"clean": 4.98, "with_it": 5.13}, "d_band_centre_of_the_bonded_atoms_when_clean_eV": 0.62, "largest_move_of_a_slab_atom_Å": 0.08, "wavenumbers_cm-1": "31i 45 64 97 129 197 202 286 482", "structure_Å": "Cl1 0.00 0.00 2.76; Si2 1.21 0.37 1.07; Cl3 2.92 1.33 2.36; Nb(s) 1.09 1.87 -1.13; Nb(s) 2.50 -1.02 -0.75; Si(s) -1.25 0.78 -0.40; Si(s) 3.51 1.38 0.03"}}, "notes": ["No barrier was sought between the gas and its adsorbed state."], "run_times": ["a search for a fragment's poses with the learned potential PET-MAD (90 atoms): 561 s on 16 vCPUs (AMD EPYC).", "a search for a step's saddles with the learned potential PET-MAD (90 atoms): 608 s on 16 vCPUs (AMD EPYC).", "rev-vdW-DF2 search for a saddle and its ends in our DFT code, with the learned potential PET-MAD choosing the steps, 2 runs (90 atoms): 371 to 1,083 s each on 16 vCPUs (AMD EPYC).", "rev-vdW-DF2 relaxation of a slab in our DFT code (87 atoms): 33 s on 16 vCPUs (AMD EPYC).", "rev-vdW-DF2 single point on a slab in our DFT code, with a search for lower electronic states, 3 runs (87 to 90 atoms): 16 to 247 s each on 16 vCPUs (AMD EPYC).", "r²SCAN+rVV10 single point on a slab in our DFT code, with a search for lower electronic states, 2 runs (87 to 90 atoms): 89 to 195 s each on 16 vCPUs (AMD EPYC).", "optB88-vdW single point on a slab in our DFT code, with a search for lower electronic states, 2 runs (87 to 90 atoms): 48 to 68 s each on 16 vCPUs (AMD EPYC).", "RPBE single point on a slab in our DFT code, with a search for lower electronic states, 2 runs (87 to 90 atoms): 24 to 51 s each on 16 vCPUs (AMD EPYC).", "searches for saddles and their ends with a learned potential, and not DFT (90 atoms): 23 s on one shared H100.", "rev-vdW-DF2 force constants of an adsorbate by finite differences in our DFT code (90 atoms): 338 s on 16 vCPUs (AMD EPYC)."]}